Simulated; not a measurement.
{"formula": "V3Ni2Rh3", "space_group": "Immm", "property": "magnetic ground state among collinear orders", "method": {"name": "r²SCAN", "program": "dft", "known_error": "On metals of V to Ni other than oxides and halides in our tests, it told rightly whether a magnet has a net moment or is an antiferromagnet in 82 of 96, made strong magnets' net moments 14% too large on average, and gave moments to 13 of 22 that have no magnetic order. Its competing phases and elements may have used any of our builds. Put on one zero, their energies agreed within 0.13 meV per atom in nine of ten, but about one magnetic run in fifty ended in another state."}, "notes": ["The moments are spins alone, and a site's is that within a sphere whose radius is about 0.4 of its atom's shortest bond.", "A label such as V1 counts that element's sites, in the structure's order.", "Plain r²SCAN's moments in the antiferromagnetic metals that we tested were about right where the measured ones are large, but 1 to 2 μB too high where those are about 2 μB or less. Plain r²SCAN also gives moments, small or large, to many metals that have no magnetic order."], "caution": "Some of these results are doubtful; see the notes after them.", "values": {"magnetic_order": "antiferromagnetic", "kind_of_order_is_decided_in_this_method": true, "net_moment_μB_per_formula_unit": 0.0, "site_moments_μB": {"V1": [1.09, -1.09], "V2": [0.68, -0.68], "Ni": [0.04, -0.04]}, "list_of_orders": [{"order": "the ground state's order (spins opposed in none of the V1–V2 pairs at 2.79 Å, none of the V1–V1 pairs at 3.56 Å, none at 3.73 Å, none of the V2–V2 pairs at 4.15 Å and all at 4.36 Å)", "energy_meV_per_magnetic_atom": -7.7}, {"order": "spins opposed in half of the V1–V2 pairs at 2.79 Å, all of the V1–V1 pairs at 3.56 Å, all at 3.73 Å, all of the V2–V2 pairs at 4.15 Å and half at 4.36 Å", "energy_meV_per_magnetic_atom": -3.4}, {"order": "spins opposed in half of the V1–V2 pairs at 2.79 Å, all of the V1–V1 pairs at 3.56 Å, all at 3.73 Å, none of the V2–V2 pairs at 4.15 Å and half at 4.36 Å", "energy_meV_per_magnetic_atom": -3.4}, {"order": "parallel spins (0.4 to 1.0 μB on V)", "energy_meV_per_magnetic_atom": 0}]}, "structure": {"cell": {"a": 3.555, "b": 3.739, "c": 15.322}, "sites": [["V", "2a", 0, 0, 0], ["V", "4j", 0.5, 0, 0.3645], ["Ni", "4i", 0, 0, 0.2516], ["Rh", "2c", 0.5, 0.5, 0], ["Rh", "4j", 0.5, 0, 0.1277]], "relaxed_in": "r²SCAN", "starting_structure": "a calculated one from the Alexandria database"}, "ground_state": {"method": "r²SCAN", "program": "dft", "energy_above_hull_meV_per_atom": 50}, "notes_on_the_results": {"notes": ["By their coarse meshes of k-points, the list's energies can be several meV off.", "Spins are parallel out to 4.15 Å, and opposed in all of the V2–V2 pairs at 4.35 Å and in none of the V1–V2 pairs at 4.52 Å. The spins form (001) layers 2.1 to 3.5 Å apart, three up and three down.", "This is the lowest state found from 12 collinear starts. The list's distances and energies, per V, are from rougher runs with fewer k-points, on the structure relaxed from parallel spins. With the two compared states relaxed and with the full k-points, this state lies 6.6 meV per V below parallel spins. The list leaves out further states, from −1.0 up."]}}